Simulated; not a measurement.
{"formula": "LiZnP3O9", "space_group": "P2_12_12_1", "property": "effective masses", "method": {"name": "r²SCAN without spin–orbit coupling or phonons, as the bare bands' conductivity masses, averaged over each edge's carriers at 300 K", "program": "The DFT code and BoltzTraP2 26.3.1", "known_error": "We have no test on bands as narrow as its holes', whose masses depend strongly on the functional, and whose real carriers often hop as small polarons, while in our tests the electrons' masses of 12 semiconductors were 8% off HSE06's."}, "notes": ["A carrier's mass is the harmonic mean over directions.", "The distance to the next band is the least at one k-point, among the states within 0.1 eV of the edge.", "Coordinates of k are in the reciprocal axes of the conventional cell.", "The remaining notes are on the crystal's structure and ground state.", "The gap in r²SCAN is typically 20 to 30% too narrow, by our tests."], "values": {"electron_mass_mₑ": 0.52, "electron_masses_by_direction_mₑ": {"along b": 0.52, "along a": 0.52, "along c": 0.54}, "electron_density_of_states_mass_mₑ": 0.52, "effective_density_of_conduction_states_at_300_K_per_cm3": 9.4e+18, "conduction_bottom_at": "Γ", "distance_to_the_next_conduction_band_eV": 1.36, "hole_mass_mₑ": 12, "hole_masses_by_direction_mₑ": {"along a": 7.8, "along c": 16, "along b": 20}, "hole_density_of_states_mass_mₑ": 14, "effective_density_of_valence_states_at_300_K_per_cm3": 1.3e+21, "valence_top_at": "near k = (0, 0.14, 0.19)", "distance_to_the_next_valence_band_eV": 0.0}, "structure": {"cell": {"a": 8.345, "b": 8.529, "c": 8.642}, "sites": [["Li", "4a", 0.1521, 0.1346, 0.1162], ["Zn", "4a", 0.1291, 0.8567, 0.342], ["P", "4a", 0.0292, 0.3204, 0.8172], ["P", "4a", 0.1849, 0.4789, 0.3113], ["P", "4a", 0.2025, 0.809, 0.9411], ["O", "4a", 0.0403, 0.7724, 0.8475], ["O", "4a", 0.0885, 0.6143, 0.3677], ["O", "4a", 0.1047, 0.8746, 0.5822], ["O", "4a", 0.1182, 0.383, 0.1811], ["O", "4a", 0.1324, 0.1914, 0.8784], ["O", "4a", 0.14, 0.4641, 0.7642], ["O", "4a", 0.1585, 0.8631, 0.0988], ["O", "4a", 0.1886, 0.0923, 0.3446], ["O", "4a", 0.2246, 0.3645, 0.4537]], "relaxed_in": "r²SCAN", "starting_structure": "a measured one from the Crystallography Open Database"}, "ground_state": {"method": "r²SCAN", "program": "dft", "energy_above_hull_meV_per_atom": 0, "magnetic_order": "none"}, "notes_on_the_results": {"notes": ["The valence band comes within 0.02 eV of its top at Γ too."]}, "run_times": {"this_property": ["r²SCAN single point with band energies, 6 runs (56 atoms, 3×3×3 k-mesh): from 12 s (bands at 1 k-point) to 3.6 min (bands at 320 k-points) on 16 vCPUs (AMD EPYC), summing to 11 min.", "BoltzTraP2, band interpolation and Boltzmann transport (56 atoms, 11 bands, 281 irreducible k-points): 3 s on 4 vCPUs (AMD EPYC).", "Together these used 2.9 vCPU-hours."]}}